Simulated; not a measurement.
{"formula": "KGaOS", "space_group": "Pmc2_1", "property": "refractive index and optical absorption", "method": {"name": "r²SCAN by independent particles, moved to HSE06's gap, without excitons, local fields, phonons or spin–orbit coupling", "program": "dft", "known_error": "In our tests on 54 crystals with direct gaps over 1.2 eV, it missed the refractive index measured below the gap by 3% on average, while Abbe numbers were about a quarter too high, and absorption near the edge was often only half the measured."}, "notes": ["The onsets share the error of HSE06's gap. In our tests on 150 semiconductors to which it gave 1 to 4 eV, HSE06 missed the measured gap by 0.3 eV on average, and was up to about 1 eV too narrow in ionic ones.", "The remaining notes are on the crystal's structure and ground state.", "The gap in r²SCAN is typically 20 to 30% too narrow, by our tests."], "structure": {"cell": {"a": 3.697, "b": 7.707, "c": 6.029}, "sites": [["K", "2a", 0, 0.214, 0], ["Ga", "2b", 0.5, 0.3824, 0.4491], ["O", "2b", 0.5, 0.438, 0.149], ["S", "2a", 0, 0.2069, 0.5011]], "relaxed_in": "r²SCAN", "starting_structure": "a calculated one from the Open Quantum Materials Database"}, "values": {"refractive_index_at_long_wavelengths": 1.86, "electronic_permittivity": 3.47, "refractive_index_at_589_nm": 1.91, "refractive_index_at_589_nm_by_polarisation": {"along a": 2.04, "along b": 1.88, "along c": 1.82}, "birefringence_at_long_wavelengths": 0.178, "birefringence_at_589_nm": 0.214, "abbe_number": 23, "onset_of_direct_absorption_at_1_per_μm_eV": 3.97, "onset_above_band_gap_eV": 0.24, "onset_of_direct_absorption_at_10_per_μm_eV": 4.64, "direct_absorption_at_589_nm_per_μm": 0, "efficiency_of_an_ideal_solar_cell_0.5_μm_thick_by_direct_absorption_percent": 0.0}, "ground_state": {"method": "r²SCAN", "program": "dft", "energy_above_hull_meV_per_atom": 57, "magnetic_order": "none"}, "notes_on_the_results": {"notes": ["Every transition is moved up by 0.69 eV, which makes the least direct gap 3.95 eV, as in HSE06. The band gap in HSE06 is 3.73 eV, and without phonons nothing is absorbed between the two.", "The transition across r²SCAN's least direct gap, at Γ, is allowed: its Kane energy 2|p|²/m is 4.56 eV, as a mean over polarisations (11 along a, 0.00 along b and 2.4 along c). That is summed over the 2 transitions within about 0.03 eV of the lowest.", "Some polarisation reaches 1 per μm at 3.95 eV, and at 4.28 eV all of them do, a spread of 0.32 eV. By axis, it is first reached at 3.95 eV along a, 4.28 eV along b and 4.03 eV along c.", "Up to 11 eV, the mean ε₂, smoothed by 0.1 eV, has peaks of 3.5 at 6.9 eV, 4.7 at 8.2 eV and 4.2 at 9.6 eV."]}, "run_times": {"this_property": ["HSE06 single point with band energies (8 atoms, 72 k-points, bands at 3 k-points): 39 s on 16 vCPUs (Intel Xeon).", "r²SCAN single point with independent-particle optics (8 atoms, 96 k-points, 48-point k-mesh for the optics, 67 bands, k·p interpolation between the k-points): 20 s on 4 vCPUs (Intel Xeon).", "r²SCAN single point with independent-particle optics (8 atoms, 96 k-points, 1 k-point for the optics, 16 empty bands): 8 s on 4 vCPUs (Intel Xeon).", "Together these used 12 vCPU-minutes."]}}